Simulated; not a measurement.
{"formula": "Ti2CrGe2", "space_group": "P4/mbm", "property": "relaxed structure and formation energy", "method": {"name": "r²SCAN", "program": "dft", "known_error": "On magnetic metals in our tests, it missed measured formation enthalpies by 0.08 eV per atom and volumes by 2% on average. Its competing phases and elements may have used any of our builds. Put on one zero, their energies agreed within 0.13 meV per atom in nine of ten, but about one magnetic run in fifty ended in another state."}, "notes": ["A learned potential took the relaxation's first steps, and DFT finished it. No distortion of lower symmetry was looked for, except any that an order of spins or orbitals brings, so the crystal may be unstable against one.", "The hull is built from a list of measured and predicted phases of these elements, in the same method. Most of those were relaxed by a learned potential and then loosely by DFT, which in a few left the potential's cell as it was.", "In our tests the cohesive energies of 22 transition metals missed by 0.4 eV per atom on average, and a compound carries its elements' errors in proportion.", "The states at the Fermi level are averaged over about 0.1 eV.", "The formation energy is relative to ω-Ti (lower in r²SCAN than its usual form), antiferromagnetic bcc Cr and diamond Ge.", "Our list of phases has no other structure of this formula, so none was compared.", "r²SCAN puts the magnetic metals Cr, Fe and Co too low in energy beside many of their compounds, so one that has been made can seem unstable, most of all where that element is among its competing phases. In our tests, the formation energies of CoSb, Co₂P, Zr₂Co, HfCo₂, FeGe, FeSi and Cr₃Si lay about 0.1 to 0.2 eV per atom above measured ones, but those of Pt's alloys with Cr or Fe (CrPt₃, FePt, FePt₃ and Fe₃Pt) lay about as far below.", "r²SCAN can give a metal moments that are too large, or that the real one lacks, and can choose the wrong order."], "values": {"formation_energy_eV_per_atom": -0.478, "energy_above_hull_meV_per_atom": 58, "cohesive_energy_eV_per_atom": 4.6, "band_gap_eV": 0.0, "states_at_fermi_level_per_eV_per_atom": 0.67, "unenhanced_sommerfeld_coefficient_mJ_per_K2_per_mol_of_atoms": 1.58, "density_g_per_cm3": 6.26, "volume_Å3_per_atom": 15.53, "magnetic_order": "ferrimagnetic", "kind_of_order_is_decided_in_this_method": true, "net_moment_μB_per_formula_unit": 1.15, "dimensions_of_bonding": 3, "is_polar": false, "nearest_neighbours_Å": {"Ge–Ge": 2.52, "Cr–Ge": 2.53, "Ti–Ge": 2.57}, "neighbours": {"Ti": "6 Ge (2 at 2.57 and 4 at 2.70 Å), 4 Cr at 3.04 Å and 5 Ti (1 at 3.09 and 4 at 3.43 Å)", "Cr": "4 Ge at 2.53 Å and 8 Ti at 3.04 Å [distorted cuboctahedron]", "Ge": "1 Ge at 2.52 Å, 2 Cr at 2.53 Å and 6 Ti (2 at 2.57 and 4 at 2.70 Å)"}, "shortest_distances_of_other_pairs_Å": {"Cr–Cr": 3.66}, "lowest_mixture_of_other_formulas": [{"formula": "Ti4Cr2Ge5", "space_group": "Ibam", "share_of_atoms": 0.489, "formation_energy_eV_per_atom": -0.494, "structure_is_from": "the Materials Project"}, {"formula": "Ti5Ge4", "space_group": "Pnma", "share_of_atoms": 0.4, "formation_energy_eV_per_atom": -0.737, "structure_is_from": "the Materials Project"}, {"formula": "Cr", "share_of_atoms": 0.111}], "energy_above_that_mixture_meV_per_atom": 58}, "structure": {"cell": {"a": 6.513, "c": 3.662}, "sites": [["Ti", "4g", 0.1675, 0.6675, 0], ["Cr", "2b", 0, 0, 0.5], ["Ge", "4h", 0.3634, 0.8634, 0.5]], "relaxed_in": "r²SCAN", "before_relaxation": {"source": "a calculated one from the Alexandria database", "space_group": "P4/mbm", "cell": {"a": 6.463, "c": 3.615}, "sites": [["Ti", "4g", 0.1686, 0.6686, 0], ["Cr", "2b", 0, 0, 0.5], ["Ge", "4h", 0.3624, 0.8624, 0.5]]}}, "run_times": {"relaxation_and_ground_state": ["The learned potential PET-OMat, first guess at the structure, which DFT may not use (10 atoms): 8 s on 4 vCPUs (Intel Xeon).", "r²SCAN single point, 2 runs (10 atoms, spin-polarised): 23 s (72 k-points) and 47 s (300 k-points, light settings) on 4 vCPUs (AMD EPYC).", "r²SCAN relaxation, 2 runs (spin-polarised, 6 steps): 14 s (10 atoms, 252 k-points) and 27 s (20 atoms, 112 k-points) on 16 vCPUs (AMD EPYC).", "r²SCAN single point, 7 runs (10 atoms): from 10 s (300 k-points, light settings) to 31 s (576 k-points, spin-polarised) on 4 vCPUs (AMD EPYC), summing to 2.1 min.", "r²SCAN single point, 9 runs (spin-polarised): from 14 s (20 atoms, 150 k-points, light settings) to 32 s (20 atoms, 288 k-points) on 16 vCPUs (AMD EPYC), summing to 3.3 min.", "r²SCAN single point with band energies (10 atoms, 576 k-points, bands at 158 k-points, spin-polarised): 15 s on 16 vCPUs (AMD EPYC).", "Together these used 82 vCPU-minutes."]}}